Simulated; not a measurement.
{"series": "Mo on B's site in BP, at each charge, as a scatterer of heat", "what_changes": "the charge", "about": "These values are gathered from the members' own records, and the series may have further members that aren't given here. A pair of members is compared in the methods that have both. The methods disagree on it if two put it in opposite orders, each by more than any stated margin, and it's otherwise too close to tell if one is within that margin. Signs are counted likewise. A percentage is null where the mean size is within the margin. Agreement between methods doesn't show that they're right.", "quantities": [{"quantity": "the thermal resistivity that 1e20 defects per cm³ add at 300 K, in m K/kW", "methods_and_checks": ["Each value is from VASP's force constants in that method, our T-matrix for one defect, and phono3py's Boltzmann equation, with our own sum over the three lowest branches. HSE06 and PBEsol take part of their force constants from r²SCAN, so the three aren't independent. Scattering by free carriers is left out, and for dopants that give them the measured added resistivity is typically four times r²SCAN's. For other impurities r²SCAN's is typically off by a factor of 1.6, either way. Both missed our pass mark of 1.5. Defects nearly always lower the conductivity, so the tally of signs says little here."], "members": [{"member": "a charge of +1", "r²SCAN": 5.89, "HSE06": 5.65, "PBEsol": 6.02}, {"member": "a charge of 0", "note": "It's rough in r²SCAN and HSE06, for a reason that its own record gives.", "r²SCAN": 5.74, "HSE06": 5.43}, {"member": "a charge of −1", "r²SCAN": 5.44, "HSE06": 5.18, "PBEsol": 5.49}], "agreement": {"all methods": {"on_each_member's_sign": {"agree": 3, "disagree": 0}, "on_each_pair's_order": {"agree": 3, "disagree": 0}}, "HSE06 against r²SCAN": {"on_each_member's_sign": {"agree": 3, "disagree": 0}, "on_each_pair's_order": {"agree": 3, "disagree": 0}, "mean_difference": -0.27, "mean_absolute_difference_as_percent_of_the_mean_size": 4.7, "mean_absolute_difference_in_changes_between_members_as_percent_of_their_mean_size": 15.6}, "PBEsol against r²SCAN": {"on_each_member's_sign": {"agree": 2, "disagree": 0}, "on_each_pair's_order": {"agree": 1, "disagree": 0}, "mean_difference": 0.09, "mean_absolute_difference_as_percent_of_the_mean_size": 1.6, "mean_absolute_difference_in_changes_between_members_as_percent_of_their_mean_size": 17.8}}}, {"quantity": "the fall in the conductivity, as a mean over directions, at 300 K with 1e20 defects per cm³, in per cent", "methods_and_checks": ["Each value is from VASP's force constants in that method, our T-matrix for one defect, and phono3py's Boltzmann equation, with our own sum over the three lowest branches. HSE06 and PBEsol take part of their force constants from r²SCAN, so the three aren't independent. Scattering by free carriers is left out, and for dopants that give them the measured added resistivity is typically four times r²SCAN's. For other impurities r²SCAN's is typically off by a factor of 1.6, either way. Both missed our pass mark of 1.5. Defects nearly always lower the conductivity, so the tally of signs says little here."], "members": [{"member": "a charge of +1", "r²SCAN": 72.7, "HSE06": 74.3, "PBEsol": 74.1}, {"member": "a charge of 0", "note": "It's rough in r²SCAN and HSE06, for a reason that its own record gives.", "r²SCAN": 72.1, "HSE06": 73.6}, {"member": "a charge of −1", "r²SCAN": 71.1, "HSE06": 72.7, "PBEsol": 72.3}], "agreement": {"margin": 1.0, "all methods": {"on_each_member's_sign": {"agree": 3, "disagree": 0}, "on_each_pair's_order": {"agree": 1, "disagree": 0, "too_close_to_tell": 2}}, "HSE06 against r²SCAN": {"on_each_member's_sign": {"agree": 3, "disagree": 0}, "on_each_pair's_order": {"agree": 1, "disagree": 0, "too_close_to_tell": 2}, "mean_difference": 1.57, "mean_absolute_difference_as_percent_of_the_mean_size": 2.2, "mean_absolute_difference_in_changes_between_members_as_percent_of_their_mean_size": 6.3}, "PBEsol against r²SCAN": {"on_each_member's_sign": {"agree": 2, "disagree": 0}, "on_each_pair's_order": {"agree": 1, "disagree": 0}, "mean_difference": 1.3, "mean_absolute_difference_as_percent_of_the_mean_size": 1.8, "mean_absolute_difference_in_changes_between_members_as_percent_of_their_mean_size": 12.5}}}, {"quantity": "the guest's mean stiffness against being moved alone, as a change in per cent from that of the atom that it replaces", "methods_and_checks": ["Each value is from VASP's force constants in that method, our T-matrix for one defect, and phono3py's Boltzmann equation, with our own sum over the three lowest branches. HSE06 and PBEsol take part of their force constants from r²SCAN, so the three aren't independent. Scattering by free carriers is left out, and for dopants that give them the measured added resistivity is typically four times r²SCAN's. For other impurities r²SCAN's is typically off by a factor of 1.6, either way. Both missed our pass mark of 1.5."], "members": [{"member": "a charge of +1", "r²SCAN": 13.0, "HSE06": 6.0, "PBEsol": 10.0}, {"member": "a charge of 0", "note": "It's rough in r²SCAN and HSE06, for a reason that its own record gives.", "r²SCAN": 30.0, "HSE06": 24.0}, {"member": "a charge of −1", "r²SCAN": 49.0, "HSE06": 41.0, "PBEsol": 42.0}], "agreement": {"margin": 2.0, "all methods": {"on_each_member's_sign": {"agree": 3, "disagree": 0}, "on_each_pair's_order": {"agree": 3, "disagree": 0}}, "HSE06 against r²SCAN": {"on_each_member's_sign": {"agree": 3, "disagree": 0}, "on_each_pair's_order": {"agree": 3, "disagree": 0}, "mean_difference": -7.0, "mean_absolute_difference_as_percent_of_the_mean_size": 22.8, "mean_absolute_difference_in_changes_between_members_as_percent_of_their_mean_size": 5.6}, "PBEsol against r²SCAN": {"on_each_member's_sign": {"agree": 2, "disagree": 0}, "on_each_pair's_order": {"agree": 1, "disagree": 0}, "mean_difference": -5.0, "mean_absolute_difference_as_percent_of_the_mean_size": 16.1, "mean_absolute_difference_in_changes_between_members_as_percent_of_their_mean_size": 11.1}}}]}